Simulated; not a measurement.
{"formula": "TaNbPtAu", "space_group": "P4mm", "property": "orbital make-up of the electronic states", "method": {"name": "r²SCAN, with Löwdin's projections of the states", "program": "our DFT code", "known_error": "In our tests on 61 crystals, our DFT code and VASP agreed within 0.05 eV on a centre and 1 point on a share nine times in ten, but another choice of orbitals often changes a share by 10 to 60% of itself, and typically moves a centre by 0.1 eV, or by 0.3 for an early metal's d and 0.7 for a metal's p."}, "notes": ["Our DFT code projects the states on free atoms' orbitals, made orthogonal by Löwdin's method, and our own script averages over energy, so counts and shares are approximate.", "A shell's centre is the mean energy of the middle 80% of its filled states, over all its element's atoms, and its marks are the means around their 10% and 90% points. Its count includes its share of the bonds, so a formally empty shell has one too.", "Energies are from the Fermi level, and states are counted down to −12 eV, or −17 for Ta 5d and Nb 4d. A shell may have gaps between its marks, so its centre is a mean and needn't be a level. Weight in a distant band can pull a mark far out, and the centre too.", "Densities of states are of both spins, and are converged to about 5%, except beside narrow peaks and in dips. Those at the Fermi level are averaged over about 0.1 eV, so beside a steep edge they take in its tail.", "The rest of the states lies in shells that aren't named, such as most elements' outer s, or in no orbital, as between the atoms. Most metals' empty p shells aren't projected on, so their neighbours' counts and shares take in part of that weight.", "These states are calculated without spin–orbit coupling, which would split Au 5d, Pt 5d and Ta 5d."], "structure": {"cell": {"a": 3.375, "c": 6.035}, "sites": [["Ta", "1a", 0, 0, 0], ["Nb", "1b", 0.5, 0.5, 0.2867], ["Pt", "1b", 0.5, 0.5, 0.7866], ["Au", "1a", 0, 0, 0.523]], "relaxed_in": "r²SCAN", "starting_structure": "a calculated one from the Alexandria database"}, "values": {"filled_shells": {"Ta 5d": {"electrons_per_atom": 3.9, "centre_eV": -2.94, "lower_mark_eV": -5.9, "upper_mark_eV": -0.7}, "Nb 4d": {"electrons_per_atom": 4.3, "centre_eV": -2.54, "lower_mark_eV": -6.0, "upper_mark_eV": -0.4}, "Pt 5d": {"electrons_per_atom": 8.9, "centre_eV": -4.02, "lower_mark_eV": -6.2, "upper_mark_eV": -1.9}, "Au 5d": {"electrons_per_atom": 9.5, "centre_eV": -5.55, "lower_mark_eV": -6.8, "upper_mark_eV": -3.3}}, "states_at_the_fermi_level_per_eV_per_atom": 1.03, "mean_states_per_eV_per_atom_in_ranges_from_the_fermi_level": {"−1.5 to 0 eV": 0.6, "−0.3 to 0 eV": 0.71, "0 to 0.3 eV": 0.83, "0 to 1.5 eV": 0.7}, "shares_at_the_fermi_level_percent": {"Nb 4d": 50, "Ta 5d": 26, "Pt 5d": 7, "Au 5d": 5, "the rest": 12}, "states_at_the_fermi_level_per_eV_per_atom_of_its_element": {"Ta 5d": 1.09, "Nb 4d": 2.05, "Pt 5d": 0.3, "Au 5d": 0.2}}, "ground_state": {"method": "r²SCAN", "program": "our DFT code", "energy_above_hull_meV_per_atom": 73, "magnetic_order": "none"}, "notes_on_the_results": {"notes": ["Within 1.5 eV of the Fermi level the density of states, per eV and atom and averaged over about 0.1 eV, is highest (1.05) at +0.05 eV. Within 1.5 eV of the Fermi level it is lowest (0.41) at −0.45 eV."]}, "run_times": {"this_property": ["Our DFT code, r²SCAN single point with density of states (4 atoms, 726 k-points, 3,971-point k-mesh for the density of states): 46 s on 4 vCPUs (Intel Xeon)."]}}